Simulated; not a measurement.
{"material": "amorphous SiO₂/largely crystalline HfO₂ with an oxide layer of 75% Ga and 25% Al", "family": "dipole layers between amorphous silica and largely crystalline hafnia", "design": {"dopant": "Al", "codopant": "Ga", "share": 75}, "added_cations_1e14_per_cm2": {"Al": 1.81, "Ga": 5.44}, "method": "Learned potentials made this structure. NEP89 quenched the two films, and PET-MAD relaxed them, and then, with every mass set to 25 u, melted the middle of the stack at 5000 K, held it at 3200 K for 4.5 ps, cooled it to 1400 K in 9 ps and then to 100 K, and relaxed it. r²SCAN at 500 eV (PAW, Γ point, dipole correction) then relaxed it for up to 12 steps, towards 0.12 eV/Å. Atoms tagged 0 stayed where the potentials put them, and those tagged 2 moved as one body. The undoped stacks' and crystalline oxides' values were calculated beforehand in the DFT code, with the same PAW files. A threshold shift is the vacuum step of a blank, which is the same stack with a layer of HfO₂, less this stack's.", "check_against_measurements": "This method missed its check: for six elements, differences between mean shifts were 0.32 V off, where 0.25 was allowed and predicting no change gives 0.44. That supports a large change's direction, and not its size. The other quantities are unchecked. Measured with Al alone, in other stacks: +40 mV for each 10¹⁴/cm² (Suarez-Segovia et al., IEEE Electron Device Letters), and +0.12 V for 0.56 nm of its oxide (Zheng et al., IEEE Transactions on Electron Devices, 2022). No measured shift was compared for Ga.", "limits": "There is no silicon channel, gate metal or fixed charge, and the layer was put at the interface by hand. The potentials have no explicit long-range electrostatics. PET-MAD's energies favour large dipoles more than r²SCAN's do, so it probably exaggerates differences between layers. The slab's free faces can set its gap. The melt's height is fixed by an assumed volume for each oxide, which the added thickness mostly repeats.", "note": "This is one small glass. Its step scatters from glass to glass by 0.6 to 1.2 V, depending on the layer, so only the mean of many is a prediction. A state's shares are as the DFT code divides it among the atoms, and another division would give other shares.", "zero_of_the_shifts": "The blank only adds HfO₂ to HfO₂, which should shift nothing, yet its vacuum step lies 0.26 ± 0.05 V from that of the stack with no layer, for an unknown cause. So the zero of these shifts is unsure by about that much, and those from the blank were mostly more negative than the measured ones.", "threshold_shift_of_all_cells_V": {"mean": 0.098, "standard_error": 0.073, "cells": 128, "mean_from_the_stack_with_no_layer": 0.363}, "r2SCAN": {"vacuum_step_hafnia_less_silica_eV": -2.219, "slab_gap_eV": 3.944, "highest_filled_state_shares": {"Si": 0.02, "O": 0.94, "Hf": 0.0, "Ga": 0.02, "Al": 0.02}, "lowest_empty_state_shares": {"Si": 0.04, "O": 0.55, "Hf": 0.09, "Ga": 0.31, "Al": 0.01}, "threshold_shift_V": 0.952, "largest_force_left_eV_per_angstrom": 0.101, "dopants": {"Al": {"effective_coordination_number": 3.78, "oxygen_bond_angstrom": 1.759, "share_of_its_oxygens_on_Si": 0.5, "share_of_its_oxygens_on_Hf": 0.38}, "Ga": {"effective_coordination_number": 3.73, "oxygen_bond_angstrom": 1.845, "share_of_its_oxygens_on_Si": 0.65, "share_of_its_oxygens_on_Hf": 0.35}}, "Si_O_Si_bridges": 40, "oxygens_on_one_Si": 16, "O_O_bonds": 0}, "structure_from_the_learned_potentials": {"cell_angstrom": [10.5, 10.5, 28.0], "elements": "Si O Si O O O O O O Si O O Si O O O Si O O O Si O O O Si O O O O O Si O Si Si Si Si Si Si O O O O O Si Si O O O Si O O Si O Si Si O O Si O Si O O O O Si O O O O O Si O O O O Hf O O O O Hf O O Hf O Hf Hf O O O O O Hf O Hf O Hf O Hf Hf Hf O Hf O Hf O Hf O Hf O O Hf O O Hf O Hf O O O O O O Hf Hf Hf Hf O O O O Hf O O O O O O O O O Hf O O O Ga Ga Al O O O O Ga O O O Ga Al Ga O O Ga O O", "tags": "11010110011110111000000011111010111100011100100100101001100110111001000112222112122212121111211211121212221122211211221112111221122222221111221211111111111111111111", "positions_angstrom": [[7.106, 1.848, 13.662], [6.224, 3.121, 13.175], [9.562, 9.841, 6.391], [10.354, 6.129, 10.632], [8.583, 8.67, 5.783], [8.658, 4.535, 14.722], [10.375, 1.327, 11.083], [3.155, 3.699, 7.946], [9.185, 4.072, 5.686], [3.72, 5.724, 11.335], [3.53, 5.81, 14.54], [2.143, 0.253, 10.089], [7.756, 7.708, 9.562], [2.905, 9.26, 7.679], [3.998, 8.834, 9.943], [6.066, 3.353, 10.035], [2.569, 9.323, 9.345], [1.441, 1.63, 7.382], [7.373, 2.01, 5.866], [2.531, 6.176, 7.396], [7.741, 3.559, 6.317], [5.068, 5.57, 7.676], [2.299, 7.861, 5.456], [6.284, 1.317, 8.137], [1.463, 1.589, 10.813], [1.503, 2.797, 9.708], [9.219, 8.353, 9.858], [4.31, 4.39, 12.113], [4.216, 9.174, 15.634], [8.574, 0.166, 7.408], [7.845, 5.791, 13.906], [7.752, 3.458, 7.973], [5.107, 8.345, 11.029], [6.98, 2.491, 9.042], [8.989, 2.136, 11.128], [2.729, 9.414, 14.884], [7.122, 0.737, 6.881], [2.515, 6.272, 5.779], [0.587, 4.054, 7.402], [0.082, 8.278, 12.121], [6.304, 5.617, 14.252], [3.359, 5.458, 9.804], [2.121, 0.061, 5.478], [1.067, 1.28, 5.813], [8.934, 5.369, 10.905], [4.037, 5.784, 5.302], [10.129, 0.573, 5.479], [1.388, 8.258, 9.774], [3.575, 5.255, 8.23], [0.416, 9.106, 6.903], [9.162, 3.759, 10.929], [7.108, 8.424, 6.482], [8.308, 5.679, 12.369], [5.492, 5.781, 6.116], [1.964, 9.177, 6.353], [6.633, 8.446, 10.482], [2.43, 6.203, 12.172], [1.657, 3.068, 8.118], [7.347, 8.009, 8.042], [2.342, 6.558, 13.767], [7.884, 6.092, 9.866], [6.373, 9.893, 6.323], [4.926, 6.772, 11.369], [0.844, 6.154, 14.305], [0.062, 7.768, 10.592], [0.985, 2.749, 5.104], [1.237, 5.369, 5.23], [8.064, 1.658, 9.916], [6.233, 7.219, 5.85], [6.572, 4.59, 5.79], [0.334, 4.105, 5.801], [7.685, 1.734, 19.185], [9.56, 7.312, 17.384], [2.509, 8.298, 21.076], [0.746, 3.364, 22.891], [4.258, 7.184, 21.362], [6.004, 5.778, 20.877], [0.732, 1.805, 19.163], [0.768, 4.449, 18.955], [7.762, 0.557, 22.828], [6.093, 0.528, 18.81], [4.254, 3.368, 22.889], [0.753, 0.555, 22.833], [4.252, 1.933, 21.364], [9.456, 9.858, 17.017], [0.758, 7.181, 21.369], [9.637, 5.747, 18.709], [7.75, 3.367, 22.887], [8.002, 4.496, 18.373], [7.217, 9.616, 15.968], [6.13, 3.884, 16.806], [4.396, 4.338, 18.673], [9.501, 4.517, 22.464], [9.467, 2.055, 17.195], [6.142, 5.427, 18.615], [2.497, 0.521, 20.879], [9.443, 0.57, 18.716], [4.606, 1.501, 11.496], [8.133, 3.499, 16.547], [2.5, 4.516, 22.464], [2.417, 0.5, 18.809], [6.002, 3.049, 21.069], [0.863, 8.405, 17.563], [4.251, 5.808, 22.83], [0.748, 1.931, 21.362], [4.265, 8.616, 22.891], [7.713, 8.352, 17.616], [0.839, 6.989, 19.222], [6.003, 4.518, 22.458], [7.758, 8.617, 22.888], [6.009, 8.301, 21.067], [4.284, 7.923, 17.431], [10.024, 4.588, 16.781], [9.501, 5.777, 20.883], [2.548, 5.544, 18.706], [2.439, 6.959, 17.21], [9.511, 9.769, 22.46], [9.512, 8.299, 21.075], [7.88, 9.741, 19.018], [6.109, 6.845, 17.192], [0.632, 9.828, 18.929], [0.763, 8.614, 22.896], [5.426, 1.23, 16.921], [4.216, 3.004, 17.032], [0.879, 3.048, 17.432], [7.754, 1.933, 21.358], [6.011, 9.766, 22.459], [7.757, 6.903, 19.219], [4.264, 1.495, 19.222], [6.006, 0.524, 20.877], [7.749, 5.809, 22.836], [7.758, 7.184, 21.363], [4.255, 0.557, 22.832], [2.499, 3.045, 21.079], [9.507, 0.524, 20.872], [2.495, 5.773, 20.881], [2.512, 4.229, 17.106], [2.49, 1.696, 17.174], [4.275, 6.84, 19.179], [3.023, 0.356, 14.086], [0.752, 5.806, 22.841], [2.51, 9.766, 22.464], [2.992, 9.251, 18.224], [9.5, 3.051, 21.07], [8.223, 1.696, 12.516], [4.474, 0.296, 12.737], [4.815, 4.579, 14.032], [5.331, 3.033, 11.556], [1.534, 9.433, 15.944], [5.688, 9.218, 18.072], [3.917, 3.056, 14.883], [9.472, 10.031, 14.161], [5.618, 10.42, 15.642], [8.473, 7.209, 14.409], [5.966, 0.647, 13.936], [2.479, 8.18, 13.891], [0.083, 4.683, 14.959], [8.691, 0.067, 15.562], [2.341, 2.267, 14.046], [7.883, 1.78, 15.142], [4.883, 9.109, 12.417], [9.54, 8.385, 13.544], [0.944, 3.022, 15.062], [2.027, 2.112, 12.253]]}, "structure_after_r2SCAN": {"cell_angstrom": [10.5, 10.5, 28.0], "elements": "Si O Si O O O O O O Si O O Si O O O Si O O O Si O O O Si O O O O O Si O Si Si Si Si Si Si O O O O O Si Si O O O Si O O Si O Si Si O O Si O Si O O O O Si O O O O O Si O O O O Hf O O O O Hf O O Hf O Hf Hf O O O O O Hf O Hf O Hf O Hf Hf Hf O Hf O Hf O Hf O Hf O O Hf O O Hf O Hf O O O O O O Hf Hf Hf Hf O O O O Hf O O O O O O O O O Hf O O O Ga Ga Al O O O O Ga O O O Ga Al Ga O O Ga O O", "tags": "11010110011110111000000011111010111100011100100100101001100110111001000112222112122212121111211211121212221122211211221112111221122222221111221211111111111111111111", "positions_angstrom": [[7.3, 1.975, 13.549], [6.399, 3.226, 13.059], [9.562, 9.841, 6.391], [10.505, 6.122, 10.493], [8.583, 8.67, 5.783], [8.866, 4.649, 14.621], [10.46, 1.291, 10.958], [3.155, 3.699, 7.946], [9.185, 4.072, 5.686], [3.791, 5.779, 11.296], [3.748, 6.004, 14.453], [2.266, 0.27, 10.074], [7.865, 7.707, 9.518], [2.905, 9.26, 7.679], [4.133, 8.885, 9.896], [6.111, 3.441, 9.972], [2.678, 9.347, 9.326], [1.441, 1.63, 7.382], [7.373, 2.01, 5.866], [2.531, 6.176, 7.396], [7.741, 3.559, 6.317], [5.068, 5.57, 7.676], [2.299, 7.861, 5.456], [6.284, 1.317, 8.137], [1.551, 1.594, 10.769], [1.544, 2.827, 9.703], [9.341, 8.342, 9.757], [4.388, 4.458, 12.083], [4.489, 9.277, 15.432], [8.574, 0.166, 7.408], [8.037, 5.882, 13.788], [7.752, 3.458, 7.973], [5.239, 8.378, 10.975], [6.985, 2.496, 9.027], [9.114, 2.159, 11.014], [2.991, 9.561, 14.719], [7.122, 0.737, 6.881], [2.515, 6.272, 5.779], [0.587, 4.054, 7.402], [0.212, 8.257, 12.016], [6.496, 5.709, 14.108], [3.379, 5.482, 9.796], [2.121, 0.061, 5.478], [1.067, 1.28, 5.813], [9.088, 5.374, 10.784], [4.037, 5.784, 5.302], [10.129, 0.573, 5.479], [1.528, 8.259, 9.735], [3.575, 5.255, 8.23], [0.416, 9.106, 6.903], [9.306, 3.769, 10.781], [7.108, 8.424, 6.482], [8.537, 5.718, 12.272], [5.492, 5.781, 6.116], [1.964, 9.177, 6.353], [6.783, 8.435, 10.488], [2.512, 6.276, 12.132], [1.657, 3.068, 8.118], [7.347, 8.009, 8.042], [2.522, 6.714, 13.702], [8.001, 6.091, 9.793], [6.373, 9.893, 6.323], [5.002, 6.817, 11.322], [1.038, 6.359, 14.305], [0.186, 7.759, 10.489], [0.985, 2.749, 5.104], [1.237, 5.369, 5.23], [8.067, 1.668, 9.91], [6.233, 7.219, 5.85], [6.572, 4.59, 5.79], [0.334, 4.105, 5.801], [8.002, 1.87, 18.931], [9.88, 7.436, 17.165], [2.843, 8.438, 20.84], [1.08, 3.505, 22.655], [4.592, 7.325, 21.127], [6.337, 5.918, 20.641], [1.06, 1.93, 18.944], [1.08, 4.583, 18.76], [8.096, 0.698, 22.592], [6.423, 0.638, 18.581], [4.588, 3.509, 22.654], [1.086, 0.696, 22.598], [4.586, 2.074, 21.129], [9.74, 9.981, 16.802], [1.092, 7.322, 21.134], [9.947, 5.873, 18.491], [8.084, 3.508, 22.651], [8.301, 4.629, 18.224], [7.501, 9.73, 15.757], [6.415, 3.993, 16.676], [4.694, 4.479, 18.521], [9.834, 4.658, 22.228], [9.792, 2.162, 16.984], [6.443, 5.56, 18.415], [2.83, 0.661, 20.643], [9.769, 0.683, 18.483], [4.698, 1.616, 11.396], [8.407, 3.593, 16.427], [2.834, 4.657, 22.228], [2.735, 0.613, 18.578], [6.336, 3.189, 20.833], [1.174, 8.512, 17.359], [4.584, 5.949, 22.595], [1.082, 2.071, 21.126], [4.598, 8.757, 22.655], [8.024, 8.468, 17.381], [1.158, 7.12, 19.007], [6.337, 4.659, 22.222], [8.091, 8.758, 22.653], [6.342, 8.441, 20.832], [4.604, 8.033, 17.205], [10.29, 4.707, 16.634], [9.835, 5.918, 20.648], [2.861, 5.675, 18.499], [2.753, 7.086, 17.001], [9.845, 9.91, 22.224], [9.845, 8.439, 20.84], [8.191, 9.874, 18.788], [6.429, 6.956, 16.968], [0.957, 9.955, 18.702], [1.096, 8.754, 22.661], [5.729, 1.326, 16.713], [4.517, 3.099, 16.92], [1.19, 3.179, 17.229], [8.087, 2.074, 21.122], [6.345, 9.907, 22.224], [8.077, 7.05, 18.996], [4.585, 1.664, 18.97], [6.339, 0.665, 20.641], [8.083, 5.95, 22.6], [8.092, 7.324, 21.128], [4.588, 0.698, 22.597], [2.833, 3.186, 20.843], [9.84, 0.664, 20.637], [2.828, 5.913, 20.645], [2.835, 4.341, 16.942], [2.784, 1.803, 16.946], [4.608, 6.972, 18.957], [3.284, 0.5, 13.956], [1.086, 5.946, 22.605], [2.843, 9.907, 22.229], [3.336, 9.366, 18.036], [9.834, 3.192, 20.835], [8.45, 1.811, 12.463], [4.686, 0.376, 12.592], [4.98, 4.722, 13.938], [5.432, 3.136, 11.503], [1.826, 9.616, 15.803], [6.006, 9.327, 17.858], [4.157, 3.185, 14.771], [9.732, 10.136, 13.978], [5.892, 10.51, 15.446], [8.63, 7.31, 14.3], [6.197, 0.747, 13.763], [2.669, 8.338, 13.738], [0.294, 4.826, 14.812], [8.962, 0.211, 15.368], [2.592, 2.392, 13.926], [8.09, 1.896, 15.021], [5.06, 9.174, 12.352], [9.702, 8.474, 13.429], [1.207, 3.2, 14.921], [2.09, 2.155, 12.197]]}, "run_times": ["melt and quench of 2 cells with the learned potential PET-MAD, 64 runs (164 atoms): 2,758 to 4,999 s each on 4 vCPUs (AMD EPYC, Intel Xeon).", "r²SCAN relaxation, 128 runs (164 atoms): 114 to 558 s each on 16 vCPUs (AMD EPYC, Intel Xeon).", "HSE06 single point, 4 runs (164 atoms): 427 to 525 s each on 16 vCPUs (AMD EPYC)."]}